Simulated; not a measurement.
{"formula": "HfTe5", "space_group": "Cmcm", "property": "band gap", "method": {"name": "HSE06, without phonons or spin–orbit coupling, but for the values that name the coupling", "program": "dft", "known_error": "In our tests HSE06 closed several narrow gaps, of up to 0.3 eV, and an optical one of 0.75 eV. A zero can also be false where the real crystal has a lower symmetry."}, "notes": ["The calculation keeps the crystal's symmetry, so it could miss a gap that needs orbitals or charges to order, or atoms to pair."], "caution": "The crystal's structure or ground state is in some doubt; see the notes after the results.", "structure": {"cell": {"a": 3.997, "b": 14.734, "c": 13.708}, "sites": [["Hf", "4c", 0, 0.1839, 0.25], ["Te", "4c", 0, 0.8334, 0.25], ["Te", "8f", 0, 0.289, 0.0657], ["Te", "8f", 0, 0.4294, 0.6495]], "relaxed_in": "r²SCAN+rVV10", "starting_structure": "a measured one from the Crystallography Open Database"}, "values": {"band_gap_eV": 0.0, "band_gap_with_spin_orbit_eV": 0.0}, "measured": ["The measured band gap is about 0.005 eV, at liquid-helium temperature, by magneto-infrared spectroscopy, on exfoliated flakes tens of microns thick, taken here to be of the form with space group Cmcm (Wu et al., arXiv:2201.06022, 2022).", "A measured gap includes the effects of vibrations and of spin–orbit coupling, which usually narrow it, and an optical one is lower again by the exciton's binding. Where the gap is indirect, a value that isn't said to be direct or indirect may be the lowest direct gap.", "Measured: band gap 0.01 eV (single crystal, 15 K, ARPES).", "Measured: band gap 0.02 eV (single crystal, Arrhenius fit of resistance).", "Measured: band gap 0.01 eV (single crystal, 4.2 K, magneto-infrared Landau level spectroscopy)."], "ground_state": {"method": "r²SCAN+rVV10", "program": "dft", "energy_above_hull_meV_per_atom": 0, "band_gap_eV": 0.0, "band_gap_with_spin_orbit_eV": 0.0, "magnetic_order": "none"}, "notes_on_the_results": {"notes": ["The bands touch, cross or nearly do, so any gap is under 0.05 eV.", "The band edges aren't followed once the gap has closed, so how far the bands overlap or have crossed is unknown.", "When HSE06 is made self-consistent with spin–orbit coupling, any gap is still under 0.05 eV.", "The remaining notes are on the crystal's structure and ground state.", "The ground state's bands, in r²SCAN+rVV10, touch or overlap only slightly, and that functional can close a real gap.", "Spin–orbit coupling takes the ground state's density of states at the Fermi level from 0.03 to 0.00 per eV per atom."]}, "run_times": {"this_property": ["HSE06 single point with band energies (12 atoms, 40 k-points, bands at 8 k-points): 2.9 min on 32 vCPUs (AMD EPYC).", "HSE06+SOC single point with band energies (12 atoms, 40 k-points, bands at 2 k-points): 4.4 h on 16 vCPUs (Intel Xeon).", "Together these used 72 vCPU-hours."]}}